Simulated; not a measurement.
{"step": "AlH3(N(CH3)3)* → AlH2(N(CH3)3)* + H*", "covered_by": "(Cp)*, 6 in the cell, or 3.0 a nm²", "abbreviations": {"Cp": "cyclopentadienyl, C5H5"}, "face": "Al₃Sc(111)", "about": "Part of a network of reactions for the thermal atomic layer deposition of Al3Sc on itself. The slab was cut from the crystal at rev-vdW-DF2's lattice (a = 4.094 Å), and is 7.3 Å thick, with its lowest 50% of atoms held and Al and Sc outermost. In rev-vdW-DF2 it had the lowest surface energy of 9 endings of 5 low-index faces that aren't polar, each in its smallest cell, at chemical potentials midway between those of the film's equilibria with its two neighbouring solids. In rev-vdW-DF2's tests of this slab with Cl, CO and an adatom, a finer k-mesh than the energies' moved an energy of adsorption by up to 0.03 eV (2.3%), a wider cell (where the site was the same) by 0.04 eV (2.8%), and more held layers by 0.11 eV (7.6%), where the percentages are of those energies' mean size.", "method": "Plane-wave PAW DFT in our DFT code. rev-vdW-DF2 made the structures and vibrations, from starts that learned potentials proposed, and r²SCAN+rVV10, optB88-vdW and RPBE are single points on those structures. optB88-vdW is close kin to rev-vdW-DF2, so their agreement shows little. RPBE has no dispersion, so it binds large fragments too weakly, to the slab and to each other. A star marks what is adsorbed. Energies are electronic, with no zero-point energy unless they say so. PET-MAD ran with D3 dispersion. The slab is Al84Sc28, with its lowest 56 atoms held, in a cell of 2.03 nm² by 27.5 Å, with a dipole correction. Its k-mesh is 2×2 shifted for structures and 2×2 shifted for energies, which are extrapolated from a Gaussian smearing of 0.2 eV. Each energy had a search for lower electronic states. rev-vdW-DF2's also tested for a magnet, and the other methods have spin only where it found one. In a bond or a structure the slab's atoms are marked (s) and the layer's (l), and z is from the slab's highest atom under the layer alone. Atoms count as bonded within 1.22 times the sum of their covalent radii plus 0.1 Å, and hollows of different stacking aren't told apart. Wavenumbers are with the slab held still, so by the reduced mass the stretch of a bond to one of its atoms is too low, by up to about half where that atom is much the lighter. The layer is held still too, so the stretch of a heavy atom's bond to one of its light atoms can be several times too low. The layer's copies are spectators, and whatever the equation names is added to them. Every structure has that same count, which stay whole on the slab but are arranged anew, and its energy is taken against the layer alone, as its own search arranged it, which needn't be the lowest way. What is added can squeeze the spectators into the rest of a small cell, which can cost more than on a wide face at this coverage. Only a metal atom that is added, bare or in a complex, may bond to spectators, and not if one of its ligands is their like. Any other bond to one counts as another species, and so as another step. Whether such a layer would form, or last at a process's temperature, isn't tested here. Each reactant and product is at its lowest found, in a cell of its own with the whole layer. But AlH3(N(CH3)3)* was sought by landing the free molecule, so a lower form may lie behind a barrier. A path may pass through such a form, and the values still count from the given one.", "the_layer_alone_in_rev-vdW-DF2": {"copies_by_their_bonds": {"C to 1 Sc (×5)": 6}, "it_rebuilds_the_face": "It moves atoms of the slab by up to about 1.3 Å."}, "search": "The learned potential PET-MAD began 18 scans and 40 guesses with the bonds half made, tried tops in 64 further arrangements of the spectators, and refined the lowest. DFT tried 3 of its lowest paths, and a lower one may exist. Moves between sites, of the spectators too, are taken to be faster than the step.", "known_errors": ["Against 15 barriers of small molecules on Ru, Rh, Ir and NiAl, derived from measurements (three are those of functionals that match molecular beams, one of them RPBE), the mean absolute error was 0.41 eV (46% of the mean size) in rev-vdW-DF2, 0.50 (55%) in r²SCAN+rVV10, 0.35 (39%) in optB88-vdW and 0.16 (18%) in RPBE. On average rev-vdW-DF2 put the 7 from the gas 0.56 eV (77%) too low, the 5 splittings on the surface 0.29 eV (31%) too low and the 3 recombinations 0.28 eV (22%) too high. In rev-vdW-DF2, 29 differences between them of over 0.2 eV (0.87 on average) were 58% off, and 86% had the right sign. So rev-vdW-DF2 missed our pass mark (0.2 eV and 25%, with differences under 50% off and 85% right in sign). RPBE met it. Trends between faces are barely tested. No measured case had a halogen, a precursor or a large ligand, or was on Mo or a silicide.", "In all 26 whole reactions that were checked against tabulated enthalpies (of metal halides, carbonyls and RuO₄), all four methods put the way from the gaseous precursor to the film too far uphill, by a mean 1.6 to 1.9 eV a molecule (47% to 57% of the mean size). Their spread doesn't show this error, and how it's shared among the steps is unknown.", "That check is of clean faces. Among spectators only two values were checked, water's binding among O on Ru and CO's barrier to burning among O on Rh (with 0.44 of a layer, against the measured 0.5), and the mean absolute error was 0.18 eV (20% of the mean size) in rev-vdW-DF2, 0.33 (37%) in r²SCAN+rVV10, 0.18 (21%) in optB88-vdW and 0.27 (30%) in RPBE. These are too few for a pass.", "A lower arrangement may exist. A fragment that is no step's reactant has seldom had such a start.", "Of 161 random states and tops on covered faces, a search twice as long from another seed found one lower by over 0.1 eV for 29 (18%), by 1.12 eV at most, and only a higher one for 25. It found one for 1 of the 2 that had none.", "In 14 random cases with no spin in the narrower cells, VASP's r²SCAN+rVV10 gave the saddles' heights over their two ends within 0.008 eV of this program's on average (1.0% of their mean size), and 0.04 eV at worst."], "outcome": "On the lowest proposed path DFT found no saddle, and its start relaxed straight to the products. The top is no stationary point: DFT relaxed it with its reacting coordinates held where PET-MAD's path was highest, and with springs on any other bond within the adsorbate that was about to part.", "top_above_the_reactants_eV": {"covered": {"rev-vdW-DF2": 0.09, "r²SCAN+rVV10": 0.02, "optB88-vdW": 0.08, "RPBE": -0.02, "range": "0.11 eV, of values near zero (0.07 eV without RPBE)"}}, "top_above_the_free_molecule_eV": {"covered": {"rev-vdW-DF2": -1.18, "r²SCAN+rVV10": -1.26, "optB88-vdW": -1.31, "RPBE": -0.03, "range": "1.28 eV, 135% of their mean size (0.13 eV without RPBE)", "signs": "too near zero to tell"}}, "entrance": "PET-MAD pressed the molecule through the layer onto the slab and lifted it off in several ways, and DFT relaxed only the highest point of the lowest one or two, with the height of its centre held and springs that keep its bonds from stretching far, which can raise it. A point whose layer then moved by over 0.8 Å is passed over, so the easiest way in may be lower. It lay 3.3 Å from the slab, and at -0.45 eV against the free molecule in rev-vdW-DF2. So no clear barrier over the gas was seen, but the potential may hide one further in. The layer moved by up to 0.3 Å in that relaxation, so a point further in may lie higher.", "rates": {"about": "By transition-state theory, at kT/h over the highest in free energy of the top and the two sides, with no tunnelling, diffusion or count of equivalent paths. Where two fragments meet, a constant is per site, and is to be multiplied by both coverages. The adsorbate's atoms vibrate harmonically on a rigid slab, with imaginary modes and those under 50 cm⁻¹ raised to that, which understates the entropy of what is loosely bound. They leave out the layer's own vibrations and the entropy of its arrangements. The products apart have no energy here, so no rise to them is counted.", "°C": [200, 300, 400], "forward": {"rev-vdW-DF2_zero_point_change_to_the_top_eV": -0.03, "rev-vdW-DF2_prefactor_over_the_top_at_300_°C_per_s": "9.7e+11", "log10_rate_constant_per_s": {"rev-vdW-DF2": [11.4, 11.5, 11.6], "r²SCAN+rVV10": [12.1, 12.1, 12.1], "optB88-vdW": [11.4, 11.5, 11.6], "RPBE": [12.5, 12.4, 12.3], "range": [1.1, 0.9, 0.7], "range_without_RPBE": [0.7, 0.6, 0.5]}}, "from_the_gas": {"about": "Of an ideal gas that is trapped at every collision, and then either leaves or takes this step, on 15 sites a nm². It assumes a free way to where the path begins, which may be a ready hole in the layer, so the real chance may be orders of magnitude lower.", "collisions_per_site_and_s_at_10_Pa": [8600.0, 7800.0, 7200.0], "log10_chance_per_collision_if_the_way_in_is_free": {"rev-vdW-DF2": [0.0, 0.0, 0.0], "r²SCAN+rVV10": [0.0, 0.0, 0.0], "optB88-vdW": [0.0, 0.0, 0.0], "RPBE": [-5.3, -5.2, -5.1], "range": [5.3, 5.2, 5.1], "range_without_RPBE": [0.0, 0.0, 0.0]}}}, "in_rev-vdW-DF2": {"apart": {"AlH3(N(CH3)3)*": "Al to 1 Sc; H to 1 Sc", "H*": "H to 2 Al and 1 Sc"}, "along_the_path": {"top": {"eV_against_the_top_on_the_structures_mesh": 0.0, "parting_Al1–H17_Å": 2.37, "bonded": "Al to 1 Al and 1 Sc; H to 1 Sc; H to 1 Al and 1 Sc"}, "after": {"eV_against_the_top_on_the_structures_mesh": -0.01, "parting_Al1–H17_Å": 2.57, "bonded": "Al to 1 Al and 1 Sc; H to 1 Sc; H to 2 Al and 1 Sc"}}, "at_the_top": {"bonds_to_the_slab_Å": {"Al1–Sc(s)": [2.76], "Al1–Al(s)": [2.8], "H16–Sc(s)": [2.0], "H17–Al(s)": [1.8], "H17–Sc(s)": [2.02]}, "own_bonds_Å": {"Al1–N6": 2.14, "C2–N6": 1.48, "N6–C7": 1.48, "N6–C11": 1.49, "Al1–H15": 1.6, "Al1–H16": 1.69}, "bader_charge_e": -0.79, "bader_charges_e": {"Al1": 1.48, "C2": 0.29, "N6": -1.11, "C7": 0.29, "C11": 0.28}, "work_function_eV": {"the_layer_alone": 4.02, "with_it": 3.54}, "wavenumbers_cm-1": "57 71 90 100 111 159 194 216 243 257 285 298 305 414 433 481 500 588 740 810 980 994 1012 1039 1077 1085 1145 1207 1210 1229 1236 1384 1392 1420 1425 1431 1433 1440 1451 1458 1462 1816 2923 2925 2929 3006 3012 3016 3049 3053 3066", "to_the_nearest_spectators_Å": ["H4–H(l) 2.09", "H15–H(l) 2.20", "C2–H(l) 2.55"], "structure_Å": "Al1 0.00 0.00 1.22; C2 2.42 0.86 2.86; H3 2.37 1.73 2.19; H4 3.04 0.09 2.39; H5 2.87 1.15 3.82; N6 1.05 0.35 3.05; C7 1.07 -0.85 3.92; H8 1.70 -1.63 3.47; H9 1.49 -0.60 4.91; H10 0.05 -1.24 4.04; C11 0.25 1.41 3.72; H12 0.71 1.67 4.69; H13 0.23 2.30 3.08; H14 -0.78 1.05 3.88; H15 -1.35 -0.23 2.05; H16 0.58 1.51 0.75; H17 -1.31 1.28 -0.28; Sc(s) 0.48 1.18 -1.23; Al(s) 0.04 -1.76 -0.95; Al(s) -2.21 0.12 -1.32; H(l) 2.74 -1.70 1.35; H(l) -3.30 0.67 1.54; H(l) 4.48 1.62 1.57"}}, "notes": ["On the clean face's lowest proposed path DFT found no saddle, as it only falls towards the products, so there is no top to compare.", "Some of the clean face's values are from a cell of another width."], "doubts": ["Some of these results are doubtful; see the notes after them."], "notes_on_the_results": {"doubts": ["AlH3(N(CH3)3)*, with the layer, moves an atom of the slab by about 1.35 Å, so it doesn't simply lie on the face as that was cut.", "In rev-vdW-DF2 2 of 5 starts of AlH3(N(CH3)3)* on the clean face didn't stay as they were. The lowest of those became AlH2(N(CH3)3)* + H*, 0.21 eV below the given state, which may be short-lived.", "On PET-MAD 14 of 112 starts of AlH3(N(CH3)3)* on the clean face broke up, so it may split as it lands. Its state is only the lowest that stayed whole.", "H*, with the layer, moves an atom of the slab by about 1.32 Å, so it doesn't simply lie on the face as that was cut.", "The top, with the layer, moves an atom of the slab by about 1.34 Å, so it doesn't simply lie on the face as that was cut.", "Another path has a saddle in rev-vdW-DF2, at +0.24 eV from this top."]}, "run_times": ["a search for a fragment's layers with the learned potential PET-MAD (192 atoms): 4,096 s on 16 vCPUs (AMD EPYC).", "anneals by molecular dynamics, and relaxations with a learned potential, and not DFT (172 atoms): 144 s on one shared H100.", "relaxations with a learned potential, and not DFT (172 atoms): 4 s on one shared H100.", "rev-vdW-DF2 relaxation of a slab in our DFT code, 5 runs (172 atoms): 231 to 476 s each on 16 vCPUs (AMD EPYC).", "rev-vdW-DF2 single point on a slab in our DFT code, with a search for lower electronic states, 4 runs (172 to 189 atoms): 137 to 210 s each on 16 vCPUs (AMD EPYC, Intel Xeon).", "a search for a fragment's poses with the learned potential PET-MAD (129 atoms): 1,600 s on 16 vCPUs (AMD EPYC).", "a search for a step's saddles with the learned potential PET-MAD, 2 runs (129 to 189 atoms): 1,965 to 2,503 s each on 16 vCPUs (AMD EPYC, Intel Xeon).", "a search for a fragment's poses among spectators with the learned potential PET-MAD (189 atoms): 3,127 s on 16 vCPUs (Intel Xeon).", "rev-vdW-DF2 search for a saddle and its ends in our DFT code, with the learned potential PET-MAD choosing the steps (189 atoms): 2,005 s on 16 vCPUs (AMD EPYC).", "r²SCAN+rVV10 single point on a slab in our DFT code, with a search for lower electronic states, 2 runs (172 to 189 atoms): 281 to 335 s each on 16 vCPUs (Intel Xeon).", "optB88-vdW single point on a slab in our DFT code, with a search for lower electronic states, 2 runs (172 to 189 atoms): 62 to 63 s each on 16 vCPUs (AMD EPYC).", "RPBE single point on a slab in our DFT code, with a search for lower electronic states, 2 runs (172 to 189 atoms): 30 to 33 s each on 16 vCPUs (AMD EPYC).", "rev-vdW-DF2 force constants of an adsorbate by finite differences in our DFT code, 3 runs (189 atoms): 770 to 4,463 s each on 16 vCPUs (AMD EPYC, Intel Xeon)."]}